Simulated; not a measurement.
{"formula": "Y2SnF8", "space_group": "C2/m", "property": "Bader charges", "method": {"name": "r²SCAN, with Bader's analysis of the density", "program": "our DFT code", "known_error": "In our tests on over 100 crystals, our DFT code's and VASP's mean charges of an element differed by 0.01 e in the median, and by about 0.3 e at most, in perchlorates, where our DFT code's match a calculation with all the electrons."}, "notes": ["A Bader charge is not an oxidation state: in a salt it's usually smaller, and in an alloy it also counts how the atoms share the space.", "Our own script averages the atoms' charges, and gives any maximum of the density on a bond between two like atoms of a non-metal or metalloid to those atoms.", "The values leave out spin–orbit coupling.", "The remaining notes are on the crystal's structure and ground state.", "The gap of a halide in r²SCAN is typically 25 to 35% too narrow, by our tests."], "structure": {"cell": {"a": 6.895, "b": 10.223, "c": 4.235, "beta": 102.14}, "sites": [["Y", "4g", 0, 0.3207, 0], ["Sn", "2c", 0, 0, 0.5], ["F", "4h", 0, 0.246, 0.5], ["F", "4i", 0.3792, 0, 0.7074], ["F", "8j", 0.191, 0.1364, 0.0766]], "relaxed_in": "r²SCAN", "starting_structure": "a calculated one from the Alexandria database"}, "values": {"mean_charges_e": {"Y": 2.41, "Sn": 1.7, "F": -0.81}, "mean_basin_volumes_Å3": {"Y": 11.6, "Sn": 18.6, "F": 13.0}}, "ground_state": {"method": "r²SCAN", "program": "our DFT code", "energy_above_hull_meV_per_atom": 66, "magnetic_order": "none"}, "run_times": {"this_property": ["Our DFT code, r²SCAN single point with Bader charges (11 atoms, 288 k-points): 22 s on 4 vCPUs (Intel Xeon)."]}}